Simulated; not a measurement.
{"formula": "Y2Re3Si5", "space_group": "P4/mnc", "property": "orbital make-up of the electronic states", "method": {"name": "r²SCAN, with Löwdin's projections of the states", "program": "our DFT code", "known_error": "In our tests on 61 crystals, our DFT code and VASP agreed within 0.05 eV on a centre and 1 point on a share nine times in ten, but another choice of orbitals often changes a share by 10 to 60% of itself, and typically moves a centre by 0.1 eV, or by 0.3 for an early metal's d and 0.7 for a metal's p."}, "notes": ["Our DFT code projects the states on free atoms' orbitals, made orthogonal by Löwdin's method, and our own script averages over energy, so counts and shares are approximate.", "A shell's centre is the mean energy of the middle 80% of its filled states, over all its element's atoms, and its marks are the means around their 10% and 90% points. Its count includes its share of the bonds, so a formally empty shell has one too.", "Energies are from the Fermi level, and states are counted down to −12 eV, or −17 for Y 4d and Si 3p. A shell may have gaps between its marks, so its centre is a mean and needn't be a level. Weight in a distant band can pull a mark far out, and the centre too.", "Densities of states are of both spins, and are converged to about 5%, except beside narrow peaks and in dips. Those at the Fermi level are averaged over about 0.1 eV, so beside a steep edge they take in its tail.", "The rest of the states lies in shells that aren't named, such as most elements' outer s, or in no orbital, as between the atoms. Most metals' empty p shells aren't projected on, so their neighbours' counts and shares take in part of that weight.", "The d shell of Y is wide enough to take in part of the neighbours' states, so its weight in the filled states and at the Fermi level can be too high.", "These states are calculated without spin–orbit coupling, which would split Re 5d."], "values": {"filled_shells": {"Y 4d": {"electrons_per_atom": 2.2, "centre_eV": -3.0, "lower_mark_eV": -7.9, "upper_mark_eV": -0.7}, "Re 5d": {"electrons_per_atom": 6.3, "centre_eV": -2.84, "lower_mark_eV": -6.2, "upper_mark_eV": -0.8}, "Si 3p": {"electrons_per_atom": 2.8, "centre_eV": -4.11, "lower_mark_eV": -8.1, "upper_mark_eV": -1.3}}, "states_at_the_fermi_level_per_eV_per_atom": 0.35, "mean_states_per_eV_per_atom_in_ranges_from_the_fermi_level": {"−1.5 to 0 eV": 0.55, "−0.3 to 0 eV": 0.32, "0 to 0.3 eV": 0.42, "0 to 1.5 eV": 0.37}, "shares_at_the_fermi_level_percent": {"Re 5d": 53, "Y 4d": 20, "Si 3p": 18, "the rest": 9}, "states_at_the_fermi_level_per_eV_per_atom_of_its_element": {"Y 4d": 0.35, "Re 5d": 0.61, "Si 3p": 0.12}}, "structure": {"cell": {"a": 10.949, "c": 5.518}, "sites": [["Y", "8h", 0.0782, 0.2376, 0], ["Re", "4d", 0, 0.5, 0.25], ["Re", "8h", 0.3525, 0.6245, 0], ["Si", "4e", 0, 0, 0.2485], ["Si", "8g", 0.172, 0.672, 0.25], ["Si", "8h", 0.1858, 0.4738, 0]], "relaxed_in": "r²SCAN", "starting_structure": "a calculated one from the Materials Project"}, "ground_state": {"method": "r²SCAN", "program": "our DFT code", "energy_above_hull_meV_per_atom": 0, "magnetic_order": "none"}, "notes_on_the_results": {"notes": ["Within 1.5 eV of the Fermi level the density of states, per eV and atom and averaged over about 0.1 eV, is highest (0.85) at −1.35 eV. Within 1.5 eV of the Fermi level it is lowest (0.17) at +1.30 eV."]}, "run_times": {"this_property": ["Our DFT code, r²SCAN single point with density of states (40 atoms, 112 k-points, 432-point k-mesh for the density of states): 1.9 min on 16 vCPUs (AMD EPYC)."]}}